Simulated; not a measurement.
{"material": "amorphous Al₇₉Ti₁₄La₇ oxide", "nominal_atomic_percent": {"Al": 30.74, "La": 2.72, "O": 61.09, "Ti": 5.45}, "how_its_cells_were_made": "The learned potential PET-MAD-S 1.6 cooled 6 melts of about 100 atoms (starting temperature 3000 to 3400 K) at 65 to 74 K/ps, with its pressure corrected to DFT's, to 45% of their starting temperature, and then to 300 K in a few ps. VASP, in r²SCAN+rVV10 without spin, then relaxed each glass's atoms and volume at 0 K. Springs kept the hot anions from pairing. So fast a quench leaves more disorder than a real glass has, and the composition may really crystallise or unmix.", "cell": "Number 1 of 6. One cell's values scatter about the glass's.", "atoms_in_the_cell": {"Al": 31, "La": 3, "O": 61, "Ti": 5}, "structure": {"method": "A learned potential's quench, last relaxed in r²SCAN+rVV10 by our DFT code.", "cubic_cell_side_angstrom": 10.359, "positions_angstrom": {"Al": [[8.42, 0.5, 5.0], [3.14, 10.1, 5.81], [4.71, 3.76, 8.96], [5.66, 6.31, 8.23], [3.53, 9.3, 3.18], [3.87, 6.76, 10.18], [4.95, 6.66, 2.77], [1.57, 3.18, 7.94], [8.41, 0.36, 0.6], [0.12, 6.36, 4.1], [2.34, 1.67, 3.1], [6.07, 0.13, 6.15], [9.41, 2.22, 9.1], [9.26, 3.49, 4.76], [0.33, 9.75, 2.63], [6.67, 9.62, 3.05], [7.19, 3.02, 6.82], [0.59, 1.16, 6.43], [8.17, 9.67, 8.03], [5.51, 4.56, 0.96], [0.93, 6.33, 7.11], [4.96, 9.36, 8.76], [2.29, 4.65, 2.09], [7.91, 4.9, 8.96], [3.66, 7.1, 5.82], [4.0, 2.49, 6.68], [10.25, 2.67, 1.9], [2.32, 8.5, 8.28], [1.74, 7.4, 2.09], [0.05, 8.88, 5.33], [4.81, 4.02, 3.84]], "La": [[7.21, 6.64, 5.3], [2.01, 0.36, 0.01], [7.88, 6.92, 1.53]], "O": [[4.63, 0.23, 10.03], [5.16, 6.79, 6.6], [5.54, 3.17, 7.46], [1.3, 5.86, 2.89], [7.76, 4.02, 5.49], [9.06, 3.21, 3.04], [0.18, 7.21, 0.97], [2.12, 3.34, 3.48], [9.11, 9.74, 6.51], [5.49, 5.61, 4.11], [2.76, 5.84, 4.98], [0.18, 4.67, 4.89], [0.48, 1.66, 8.14], [2.87, 8.24, 9.91], [2.39, 5.9, 0.64], [6.87, 9.54, 4.91], [6.28, 4.8, 9.6], [8.54, 8.34, 9.18], [5.22, 6.35, 1.03], [3.8, 8.66, 4.98], [2.36, 7.34, 7.02], [5.28, 7.72, 9.24], [0.96, 3.86, 1.21], [4.06, 4.61, 2.32], [1.34, 9.95, 6.05], [10.28, 7.13, 5.86], [2.86, 0.39, 4.11], [7.65, 9.4, 1.55], [7.28, 1.38, 6.21], [2.0, 2.32, 6.25], [8.99, 5.35, 10.27], [4.1, 5.47, 8.87], [1.56, 4.7, 7.02], [3.48, 7.57, 2.66], [10.08, 9.77, 0.83], [4.51, 0.9, 6.1], [2.02, 9.34, 1.96], [3.26, 2.8, 8.35], [9.62, 9.89, 4.07], [7.63, 0.99, 3.43], [8.81, 6.46, 3.56], [0.74, 1.22, 2.48], [3.22, 1.57, 1.59], [0.42, 3.85, 9.15], [7.39, 6.02, 7.71], [6.91, 1.52, 1.02], [5.52, 2.56, 3.17], [0.84, 9.33, 8.72], [3.52, 9.63, 7.69], [6.38, 9.68, 7.71], [0.76, 8.12, 3.65], [0.53, 6.64, 8.8], [6.97, 4.39, 1.9], [6.29, 7.79, 3.1], [9.71, 1.88, 5.42], [8.44, 0.64, 9.14], [4.84, 3.06, 0.24], [5.01, 10.15, 2.49], [3.97, 3.6, 5.32], [8.28, 3.31, 8.23], [9.42, 2.0, 0.52]], "Ti": [[10.19, 8.26, 9.81], [0.5, 5.3, 10.27], [2.08, 4.23, 5.2], [7.23, 2.6, 2.52], [4.99, 1.26, 1.11]]}}, "density": {"method": "The volume that VASP's r²SCAN+rVV10 gave after the learned potential's quench.", "known_error": "It was 4% from the measured density (root mean square) in 45 oxide glasses and dense films.", "g_per_cm3": 3.69}, "thermal_conductivity": {"method": "Calculated by the harmonic theory of Allen and Feldman, in r²SCAN+rVV10 without spin, by our plane-wave PAW DFT code. That relaxed the cell's atoms again at its volume, to 0.003 eV/Å, and found its force constants by perturbation theory, at 500 eV and Γ. They were interpolated to 4×4×4 wavevectors, with the long-ranged forces of the Born charges. A mode's diffusivity sums its couplings to the others by the heat flux, and we gave that sum's delta function a Gaussian's standard deviation of 1.4 meV, which is four spacings of the lower half of the modes. The modes have Bose–Einstein statistics, and the structure is frozen at every temperature. Anharmonicity, the long free paths of sound waves, any electrons' heat and a film's interfaces are left out.", "known_error": "It usually reads low, and it failed its check on films. For about 55 bulk oxide glasses at room temperature, it gave a median 0.8 of the measured value, and 0.65 to 1.1 for eight in ten. About a quarter of those were measured as diffusivities, which we multiplied by our own heat capacities. For 19 oxide and nitride films the median was 0.8 too, but that range was 0.5 to 1.6, and it predicted the changes between one laboratory's films no better than assuming none. In–Zn and In–Ga–Zn oxides read 0.45 to 0.75, and no oxide of Hf or Zr could be checked. Other temperatures are nearly unchecked, and the cold values can be much lower still, as Si₃N₄'s was at 100 K.", "at_300_k_w_per_m_k": 1.36, "along_x_y_and_z_at_300_k_w_per_m_k": [1.36, 1.35, 1.39], "by_temperature_w_per_m_k": {"100 K": 0.515, "150 K": 0.825, "200 K": 1.06, "250 K": 1.24, "300 K": 1.36, "400 K": 1.53, "500 K": 1.62, "600 K": 1.68}}, "dielectric_response": {"method": "Perturbation theory in r²SCAN+rVV10 by our DFT code, on a shifted 2×2×2 mesh, with the ions' part from the harmonic modes at Γ. One soft mode can dominate that part in a cell.", "known_error": "These weren't themselves checked against measurements. In 356 oxide cells both constants were a median 2% above those of a method in VASP, whose static constant erred by about 25% against measured oxides. That one was 1.6 to 1.8 times too high for five of nine films with much La or Zr, and only 0.4 to 0.6 of the four highest measured constants, those of Nb₂O₅, SrTa₂O₆, LaLuO₃ and a bismuth borate.", "electronic_dielectric_constant": 3.3, "static_dielectric_constant": 12.4, "mean_born_charges_e": {"Al": 2.87, "La": 4.03, "O": -2.01, "Ti": 4.28}}, "run_times": ["r²SCAN+rVV10 relaxation, perturbation theory with a field and Allen–Feldman sums in our DFT code (100 atoms): 393 s on 16 vCPUs (AMD EPYC)."]}